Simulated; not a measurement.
{"formula": "La3Tl2Sn5", "space_group": "Cmmm", "property": "optical response and colour of a metal", "method": {"name": "r²SCAN", "program": "dft", "known_error": "In our tests on 21 metals, its reflectance near 633 nm missed the measured one by 4 percentage points in the median, but by 19 to 28 in copper, TiN and AuAl₂, and in an earlier test by 38 in VN."}, "notes": ["The spectrum is that of independent particles, without local fields or spin–orbit coupling. The free electrons' damping isn't calculated, but taken as 0.1 eV. The transitions between bands are smeared by 0.1 eV, and their lifetimes, which would smooth peaks and dips, are left out.", "A reflectance is a flat surface's at normal incidence, and the colour is that of its mirror reflection in daylight. They and ε are means over polarisations. The film is free-standing and has that mean ε, and the sunlight is AM1.5G. The sphere is far smaller than the wavelength, and a value for a range is a mean over photon energy.", "r²SCAN misplaces the f levels of La, so the transitions from or to them are unreliable.", "The lowest plasmon is taken as the first energy at which ε₁ rises through zero with an ε₂ under 2, or under 5 if that zero is sharp. The strongest peak of energy loss can lie far higher. Over 8 eV ε₁ often grazes zero, so the plasmon can be many eV wide, and another zero could have counted. Its energy hasn't been tested against measurement."], "structure": {"cell": {"a": 4.576, "b": 26.421, "c": 4.825}, "sites": [["La", "2a", 0, 0, 0], ["La", "4i", 0, 0.1848, 0], ["Tl", "4j", 0, 0.0966, 0.5], ["Sn", "2c", 0.5, 0, 0.5], ["Sn", "4i", 0, 0.4079, 0], ["Sn", "4j", 0, 0.2873, 0.5]], "relaxed_in": "r²SCAN", "starting_structure": "a guess, made by putting other elements into another crystal's structure, and relaxing or resizing it with learned potentials"}, "values": {"unscreened_plasma_energy_of_free_electrons_eV": 3.98, "least_unscreened_plasma_energy_over_polarisations_eV": 3.09, "polarisation_of_plasmon_and_onset": "along c", "lowest_plasmon_eV": 12.31, "interband_onset_eV": null, "reflectance_percent": {"450 nm": 57, "550 nm": 60, "633 nm": 64, "650 nm": 65}, "permittivity_at_633_nm": {"ε1": -9.1, "ε2": 21}, "interband_ε2": {"0.5 eV": 87, "0.75 eV": 59, "1 eV": 43, "1.25 eV": 33, "1.5 eV": 28, "2 eV": 20, "3 eV": 13, "5 eV": 7.1}, "plasmonic_quality_−ε1/ε2_at_633_nm": 0.42, "colour_CIELAB": {"L*": 82, "a*": 1, "b*": 3, "C*": 4}, "sunlight_absorbed_by_an_opaque_piece_percent": 35, "daylight_through_a_10_nm_film_percent": 23, "width_of_hyperbolic_range_eV": 0.0, "absorption_of_a_small_sphere_in_water_um2_per_um3": {"400 to 700 nm": 16, "700 to 1350 nm": 4.4}, "mean_interband_ε2_from_800_to_2500_nm": 47}, "ground_state": {"method": "r²SCAN", "program": "dft", "energy_above_hull_meV_per_atom": 14, "magnetic_order": "none"}, "notes_on_the_results": {"notes": ["The free electrons' plasma energy is 3.98 eV (4.3 along a, 3.1 along b and 4.4 along c). The plasmon is given for light polarised along c, where the crystal conducts best. With the transitions between bands, the lowest plasmon lies at 12.31 eV, where that polarisation's ε₁ rises through zero and ε₂, with the free electrons' part, is 0.52.", "For light polarised along c, the ε₂ of the transitions between bands is already over 1 at 0.3 eV, the lowest energy that is looked at, so no onset is given. A clear window, in which it stays under 1 just above the plasmon, is looked for only where the plasmon lies under 5 eV.", "At 633 nm, depending on the polarisation, it reflects 64% along a, 66% along b and 62% along c, a contrast of 4 points.", "The absorption of a small sphere of it in water has no strong, clear peak between 0.5 and 5 eV, but rises to 75 μm² per μm³ by 5 eV. The sphere's plasmon needs ε₁ near −3.5 and a small ε₂."]}, "run_times": {"this_property": ["r²SCAN single point with independent-particle optics (10 atoms, 200 k-points, 182 bands, k·p interpolation between the k-points): 4.2 min on 4 vCPUs (Intel Xeon)."]}}